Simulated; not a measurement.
{"formula": "TlHgSbS3", "space_group": "P2_1/m", "property": "relaxed structure and formation energy", "method": {"name": "r²SCAN+rVV10", "program": "our DFT code"}, "notes": ["A learned potential took the relaxation's first steps, and DFT finished it. No distortion of lower symmetry was looked for, except any that an order of spins or orbitals brings, so the crystal may be unstable against one.", "The values with spin–orbit coupling rest on a further run, with no atom moved. All the others leave it out. In our tests on six compounds, our DFT code and VASP differed by 0.01 eV per atom on average in the coupling's effect on the formation energy.", "The hull is built from a list of measured and predicted phases of these elements, in the same method. Most of those were relaxed by a learned potential and then loosely by DFT, which in a few left the potential's cell as it was.", "Without spin–orbit coupling, which lowers free atoms of Tl, Pb, Bi and Po, the cohesive energy is too high.", "A label such as S1 counts that element's sites, in the structure's order.", "Our list of phases has no other structure of this formula, so none was compared.", "Without spin–orbit coupling, a narrow gap in r²SCAN+rVV10 of a compound of Sb, Te, Hg or Tl can be too wide as well as too narrow."], "caution": "Some of these results are doubtful; see the notes after them.", "values": {"formation_energy_eV_per_atom": -0.294, "energy_above_hull_meV_per_atom": 66, "cohesive_energy_eV_per_atom": 2.81, "band_gap_eV": 1.14, "gap_is_direct": true, "least_direct_gap_eV": 1.14, "density_g_per_cm3": 6.63, "volume_Å3_per_atom": 26.01, "magnetic_order": "none", "formation_energy_with_spin_orbit_eV_per_atom": -0.269, "band_gap_with_spin_orbit_eV": 1.08, "least_direct_gap_with_spin_orbit_eV": 1.08, "dimensions_of_bonding": 3, "is_polar": false, "nearest_neighbours_Å": {"Hg–S": 2.46, "Sb–S": 2.47, "Tl–S": 3.13}, "neighbours": {"Tl": "7 S at 3.13 to 3.56 Å", "Hg": "3 S (1 at 2.46 and 2 at 2.49 Å) [HgS₃ trigonal plane]", "Sb": "5 S (1 at 2.47, 2 at 2.71 and 2 at 2.79 Å)", "S1": "1 Hg at 2.46 Å, 2 Sb at 2.71 Å and 2 Tl at 3.15 Å", "S2": "3 Sb (1 at 2.47 and 2 at 2.79 Å) and 3 Tl (2 at 3.30 and 1 at 3.56 Å)", "S3": "2 Hg at 2.49 Å (106° apart) and 2 Tl at 3.13 Å"}, "shortest_distances_of_other_pairs_Å": {"Tl–Sb": 3.77, "Tl–Hg": 3.83, "Hg–Hg": 3.91, "Tl–Tl": 3.97, "Sb–Sb": 3.97}, "lowest_mixture_of_other_formulas": [{"formula": "TlSbS2", "space_group": "P-1", "share_of_atoms": 0.667, "formation_energy_eV_per_atom": -0.419}, {"formula": "HgS", "space_group": "P3_221", "share_of_atoms": 0.333, "formation_energy_eV_per_atom": -0.242, "structure_is_from": "the Materials Project"}], "energy_above_that_mixture_meV_per_atom": 66}, "structure": {"cell": {"a": 7.852, "b": 3.972, "c": 10.009, "beta": 88.87}, "sites": [["Tl", "2e", 0.0306, 0.25, 0.1715], ["Hg", "2e", 0.2118, 0.25, 0.5241], ["Sb", "2e", 0.5102, 0.25, 0.172], ["S", "2e", 0.2708, 0.25, 0.7644], ["S", "2e", 0.6732, 0.25, 0.9583], ["S", "2e", 0.8066, 0.25, 0.6251]], "relaxed_in": "r²SCAN+rVV10", "before_relaxation": {"source": "a calculated one from the Alexandria database", "space_group": "P2_1/m", "cell": {"a": 9.214, "b": 4.049, "c": 9.772, "beta": 93.8}, "sites": [["Tl", "2e", 0.1341, 0.25, 0.1924], ["Hg", "2e", 0.1364, 0.25, 0.5886], ["Sb", "2e", 0.6146, 0.25, 0.1441], ["S", "2e", 0.1886, 0.25, 0.8487], ["S", "2e", 0.6079, 0.25, 0.8927], ["S", "2e", 0.8246, 0.25, 0.5654]]}}, "notes_on_the_results": {"notes": ["The crystal's relaxation moved far from the starting structure.", "Through its 7 S, Tl shares faces with 2 Tl and 1 Sb, edges with 2 Tl, 1 Hg and 1 Sb, and corners with 4 Hg and 8 Sb. Through its 3 S, Hg shares an edge with 1 Tl, and corners with 4 Tl, 2 Hg (Hg–S–Hg 106°) and 2 Sb. Through its 5 S, Sb shares a face with 1 Tl, edges with 1 Tl and 4 Sb, and corners with 8 Tl and 2 Hg.", "The formation energy is relative to hcp Tl, solid Hg, rhombohedral Sb and orthorhombic S₈.", "No moments survive from a start with parallel spins.", "The band gap is direct, at Γ."], "on_the_method": {"known_error": "On compounds with a large volume per atom in our tests, it missed measured formation enthalpies by 0.06 eV per atom and volumes by 1.7% on average. Its competing phases and elements may have used any of our builds. Put on one zero, their energies agreed within 0.13 meV per atom in nine of ten, but about one magnetic run in fifty ended in another state."}}, "run_times": {"relaxation_and_ground_state": ["The learned potential PET-MAD, first guess at the structure, which DFT may not use (12 atoms): 12 s on 4 vCPUs (Intel Xeon).", "Our DFT code, r²SCAN+rVV10 single point, 2 runs (12 atoms): 8 s (24 k-points) and 21 s (30 k-points, spin-polarised) on 4 vCPUs (Intel Xeon).", "Our DFT code, r²SCAN+rVV10 relaxation, 3 runs (12 atoms): from 10 s (120 k-points, 2 steps) to 33 s (30 k-points, 17 steps) on 16 vCPUs (Intel Xeon), summing to 56 s.", "Our DFT code, r²SCAN+rVV10 single point with band energies (12 atoms, 36 k-points, bands at 85 k-points): 19 s on 16 vCPUs (Intel Xeon).", "Our DFT code, r²SCAN+rVV10 single point with band energies (12 atoms, 36 k-points, bands at 5 k-points): 11 s on 4 vCPUs (Intel Xeon).", "Our DFT code, r²SCAN+rVV10+SOC single point with band energies (12 atoms, 24 k-points, bands at 11 k-points): 11 s on 16 vCPUs (Intel Xeon).", "Together these used 26 vCPU-minutes."]}}